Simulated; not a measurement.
{"title": "F₂ breaking the Ge–Ge back bond of (*Ge)(*GeH)₂GeF, on Ge(110), with one H on each top Ge atom", "sort": "cleavage of a back bond", "process": "chemical etching, by neutral molecules or atoms in a vacuum, with no ions, light or solvent", "equation": "(*Ge)(*GeH)₂GeF + F₂(g) → (*GeH)₂GeF₂ + *GeF", "notation": "A star marks an atom that is bound to the rest of the solid, a dot a dangling bond, and (g) one molecule or atom in the gas.", "surface": "Ge(110), with one H on each top Ge atom. On the reacting Ge atom, F took the place of H.", "molecules": ["F₂, fluorine"], "series": [{"series": "A molecule breaks one of a surface atom's bonds (the proton's relay: none; the surface: Ge(110), with one H on each top Ge atom; the site: 1; the bond: to *Ge (a back bond); the atom's end groups: F; the atom's bonds to the solid: 3)", "what_changes": "the etchant", "here": "F₂"}, {"series": "A molecule breaks one of a surface atom's bonds (the etchant: F₂; the proton's relay: none; the surface: Ge(110), with one H on each top Ge atom; the site: 1; the atom's end groups: F; the atom's bonds to the solid: 3; the kind of bond: one to the solid)", "what_changes": "the bond", "here": "to *Ge (a back bond)"}, {"series": "A molecule breaks one of a surface atom's bonds (the etchant: F₂; the proton's relay: none; the surface: Ge(110), with one H on each top Ge atom; the site: 1; the bond: to *Ge (a back bond); the atom's bonds to the solid: 3)", "what_changes": "the atom's end groups", "here": "F"}, {"series": "A molecule breaks one of a surface atom's bonds (the etchant: F₂; the proton's relay: none; the atom's end groups: F; the atom's bonds to the solid: 3; the kind of bond: one to the solid)", "what_changes": "the surface and its site, and where an atom has unlike bonds the one that breaks", "here": "Ge(110), with one H on each top Ge atom; site 1; (*Ge)(*GeH)₂GeF; bond to *Ge (a back bond)"}, {"series": "A molecule breaks one of a surface atom's bonds (the etchant: F₂; the proton's relay: none; the surface: Ge(110), with one H on each top Ge atom; the site: 1; the atom's end groups at first: F; the kind of bond: one to the solid; the earlier steps' gas: HF)", "what_changes": "the number of earlier steps on that atom, and where an atom has unlike bonds the one that breaks", "here": "0, (*Ge)(*GeH)₂GeF, bond to *Ge (a back bond)"}, {"series": "A molecule breaks one of a surface atom's bonds (the etchant: X₂; the proton's relay: none; the surface: Ge(110), with one H on each top Ge atom; the site: 1; the bond: to *Ge (a back bond); the atom's end groups: X; the atom's bonds to the solid: 3)", "what_changes": "the halogen X", "here": "F"}], "method": {"slab": "The slab was cut from the bulk crystal, with 5 atomic layers and an H-capped back. The lowest layer and its H are held. For this record DFT relaxed all but the 24 held atoms of the slab's 84 (Ge₆₀H₂₃F), in a periodic cell of 12.00 by 11.31 Å at 90° (1.36 nm²) that is 25 Å high. The cell's sides and the held atoms' places were set beforehand, with our DFT code, another plane-wave PAW code.", "dft": "Plane-wave PAW DFT in VASP 6.6.1, with a cutoff of 500 eV, a 2×2 mesh of k-points shifted from Γ by 0.5 and 0.5 of a step, Gaussian smearing of 0.01 eV and a dipole correction. Each gas is one molecule in a box, at the same cutoff. The PAW datasets are VASP's F_GW_new, Ge_GW, Ge_d and H_GW, whose projectors are applied in real space on slabs. Of an element's two, the one with the d shell as valence is for its atoms in the bonds that the search named, those that leave, those bound to N, O or F before the step, and a gas's. Structures were converged on r²SCAN+rVV10's own forces, to 0.03 eV/Å unless a doubt says otherwise, by our optimiser, in which a learned potential only chooses the next point. Each energy is then a single point from a fresh start, with its total moment held at a whole number. Where a closed shell on a slab had orbitals that polarise easily, or a narrow gap, a start with opposed moments was tried too, and a triplet if that won, if the gap was narrow or, in r²SCAN+rVV10, if one atom had filled and empty levels close together. A molecule with a small gap was tried at other total moments. Other methods began from r²SCAN+rVV10's moments, and on a slab kept an open shell's total. The lowest state is given, and that search can miss a lower one. The values in HSE06-D3(BJ), rev-vdW-DF2 and RPBE are such single points on r²SCAN+rVV10's structures, and not those methods' own minima or saddles. RPBE has no dispersion term, so can put a state that dispersion binds, as it does a large adsorbed molecule, far too high. Short launches in RPBE start each run, seed its spins, and print the charges of r²SCAN+rVV10's orbitals, which they then hold still. Their energies and forces, of which VASP can warn, aren't used. HSE06's exact exchange is on VASP's coarser grid (PRECFOCK = Fast), which by an estimate puts about 1% of such cases off by 0.02 to 0.05 eV, or over 10% of a small value.", "search": "Paths were searched with the potential PET-MAD (PET-MAD-S 1.6, learned from r²SCAN without spin), with D3(BJ) added. From 1 choice of reacting atoms it relaxed 80 poses with the bonds half made, tried to climb from 16 of them to saddles, and drove the bonds from 26 other starts, and found 0 paths. A path, or another reaction altogether, may exist. Beside those counts, a second search from 33 new starts, with another learned potential, offered DFT no further path. Paths that begin after some other reaction were refused. That was so for 18 of the first search's tries, so another reaction may come first. Products with no other broken bond were also sought from every side of the bond. A further try sought open lines along which to lead the etchant to the bond, but none looked promising in PET-MAD, so DFT followed none.", "zero_point_terms": "They are harmonic, from the vibrations of 12 atoms at and around the reacting bonds, with all the others held. DFT's are from central differences of 0.03 Å, which soften the turning of an X–H, so that a free H₂'s or HF's reads up to about 200i cm⁻¹. "}, "known_errors": ["Where 17 saddles from the same search were set against experiments, mostly for small molecules on silicon and metals, r²SCAN+rVV10's energy from the gas was off by 0.38 eV on average (70% of their mean size), and too low in 16. Against seven measured activation energies of eliminations from silanes, halodisilanes and germanes in the gas, r²SCAN+rVV10 with zero-point terms was off by 0.18 eV on average (8%), and missed our mark on the changes between like reactions (0.28 eV off, or about 100% of their mean size). On those molecules ωB97M-V (7%) and CCSD(T) (5%) met our marks. The highest step of one atom's removal didn't predict the measured activation energies of eight whole etches of Si and SiO₂, and missed our mark. Three of those, all by halogens or their atoms, had a stage for which no path to a stable product was found, and the other five were off by 0.8 eV on average (about 80%). These checks, and any counts of repeated searches, are from calculations in our DFT code, another code. The quickest 26 of 28 steps that were searched afresh in both codes had the same sort of outcome, though in one a search found only a part of the path. Their r²SCAN+rVV10 barriers and other energies differed by a mean 0.018 eV (under 2%), and by at most 0.05 eV but for two reaction energies (0.13 and 0.28 eV), whose searches probably found different products. The other 2 weren't compared.", "In a random 44 steps with a whole barrier, a harder search from another seed moved that by a mean 0.04 eV (3%), and lowered no highest saddle by over 0.05 eV, but in two it found only a barrier 0.3 or 0.5 eV (5 or 48%) higher. Of eight with a partial or stray path, it lowered one by 1.05 eV (75% of those barriers' mean). Of 11 with no barrier, it gave a saddle in one. ", "Energies are electronic ones, extrapolated to no smearing, with no zero-point, thermal or entropy terms and no spin–orbit coupling. They hold for this slab and coverage, and the slab's size wasn't varied for this case."], "doubts": ["In this step both of the molecule's halves form new bonds. A step in which one atom is taken and the rest escapes as a radical wasn't searched, and may be easier."], "reacting_bonds": {"mechanism_searched": "The reacting Ge atom gains F, and the Ge atom from which it parts gains F.", "where_the_product's_search_began": "directly", "bonds_to_form": ["Ge49–F85", "Ge45–F86"], "bonds_to_break": ["F85–F86", "Ge49–Ge45"]}, "outcome": "No path for this step was found, so the barrier is unknown. The search ended thus: “The search with the potential found no path.” The product is the lowest that a separate search with the potential found, relaxed by DFT. But a freer search for the etchant's first reaction there, which has a record of its own, did find a path on which this bond parts.", "values": [{"quantity": "barrier", "definition": "No path was found.", "eV": null}, {"quantity": "reaction energy", "definition": "The energy of the surface after the step less that of the reactants apart. It's negative where the step releases energy. In the surface after the step F86 lies 2.0 Å under Ge49, where it may not get directly from the gas.", "eV": {"r²SCAN+rVV10": -6.17, "HSE06-D3(BJ)": -5.93, "rev-vdW-DF2": -5.91, "RPBE": -5.56}, "agreement": "The slab's 3 methods with dispersion agree on the sign, and span 0.26 eV, or 4% of r²SCAN+rVV10's value. RPBE, without dispersion, has the same sign as r²SCAN+rVV10.", "zero_point_term_to_add_eV": {"r²SCAN+rVV10": 0.05}}], "states": {"about": "All of these are r²SCAN+rVV10's, unless a key names another method. An atom's number is its place in the cell, and a bonded neighbour is any atom within about 1.3 times the sum of the covalent radii, which at a saddle can be a mere contact. Energies count from the surface before the step, with any arriving gas far away. Stiff vibrations are the harmonic ones above 1300 cm⁻¹, of the atoms around the reacting bonds alone. A slab's gap and edges are those of the whole thin slab at its k-points, surface states and underside included, so they aren't the material's own. Those points omit Γ, so they can overstate even the slab's gap, and serve only to compare states. Where a molecule has no bound empty level, its LUMO is a state of its box. The dipole is the whole cell's, and is positive where its positive end is on top. Bader's charges are left out where their basins were doubtful, and on a slab with covalent bonds between like atoms, where their signs can mislead. Hirshfeld's are on another scale, and are usually several times smaller. ", "in_order": [{"state": "the surface before the step", "is": "a minimum", "lengths_Å": {"Ge49–Ge45": 2.43}, "stiff_vibrations_per_cm": [2069, 2075], "bonded_neighbours_Å": {"Ge45": "Ge49 2.43, Ge28 2.44, Ge37 2.45, Ge39 2.45", "Ge49": "F84 1.78, Ge45 2.43, Ge57 2.44, Ge55 2.44"}, "hirshfeld_charges_e": {"Ge45": -0.01, "Ge49": 0.18}, "gap_eV": {"r²SCAN+rVV10": 2.13, "HSE06-D3(BJ)": 2.47}, "band_edges_from_the_vacuum_eV": {"r²SCAN+rVV10": {"highest_filled": -5.18, "lowest_empty": -3.05}, "HSE06-D3(BJ)": {"highest_filled": -5.36, "lowest_empty": -2.88}}, "dipole_e_Å": -0.16}, {"state": "the arriving gas", "is": "a molecule of F₂", "lengths_Å": {"F85–F86": 1.4}, "bonded_neighbours_Å": {"F85": "F86 1.40", "F86": "F85 1.40"}, "hirshfeld_charges_e": {"F85": 0.0, "F86": 0.0}, "homo_lumo_gap_eV": {"r²SCAN+rVV10": 4.66, "HSE06-D3(BJ)": 7.13}}, {"state": "the surface after the step", "is": "a minimum", "energy_eV": -6.17, "lengths_Å": {"Ge49–F85": 1.74, "Ge45–F86": 1.81, "F85–F86": 2.72, "Ge49–Ge45": 4.3}, "stiff_vibrations_per_cm": [2071, 2074], "bonded_neighbours_Å": {"Ge45": "F86 1.81, Ge28 2.43, Ge39 2.44, Ge37 2.44", "Ge49": "F85 1.74, F84 1.76, Ge57 2.45, Ge55 2.45", "F85": "Ge49 1.74", "F86": "Ge45 1.81"}, "hirshfeld_charges_e": {"Ge45": 0.17, "Ge49": 0.35, "F85": -0.25, "F86": -0.21}, "gap_eV": {"r²SCAN+rVV10": 2.1, "HSE06-D3(BJ)": 2.45}, "band_edges_from_the_vacuum_eV": {"r²SCAN+rVV10": {"highest_filled": -5.69, "lowest_empty": -3.59}, "HSE06-D3(BJ)": {"highest_filled": -5.88, "lowest_empty": -3.43}}, "dipole_e_Å": -0.54}]}, "structures": {"about": "Positions in Å of the reacting groups and the atoms that hold them, with the vacuum along +z. The minima and saddles are r²SCAN+rVV10's. The slab is periodic in its plane, so two bonded atoms may be printed a cell apart.", "the surface before the step": "Ge28 6.00 1.42 11.22; Ge37 4.00 -1.42 13.24; Ge39 8.01 -1.42 13.24; Ge45 6.00 -0.02 13.20; Ge49 6.00 1.47 15.12; Ge55 3.98 2.82 15.22; Ge57 8.02 2.82 15.22; F84 6.00 0.37 16.52", "the surface after the step": "Ge28 6.00 1.43 11.18; Ge37 3.96 -1.46 13.24; Ge39 8.04 -1.46 13.24; Ge45 6.00 -0.15 13.03; Ge49 6.00 2.52 16.40; Ge55 3.84 3.06 15.40; Ge57 8.16 3.06 15.39; F84 6.01 3.53 17.84; F85 6.00 0.94 17.15; F86 6.00 0.98 14.43"}, "run_times": ["search for the step's paths with the learned potential PET-MAD and D3(BJ), 2 runs (86 atoms): 591 to 5,023 s each on 16 vCPUs (AMD EPYC).", "starts for a second search with the learned potential PET-MAD and D3(BJ), 2 runs (86 atoms): 126 to 430 s each on 8 vCPUs (AMD EPYC, Intel Xeon).", "searches for saddles and their ends with a learned potential, and not DFT, 2 runs (86 atoms): 126 to 409 s each on one shared H100.", "search for the lowest product with the learned potential PET-MAD and D3(BJ) (86 atoms): 180 s on 16 vCPUs (Intel Xeon).", "single points of a molecule or a capped cluster in HSE06-D3(BJ), ωB97M-V, r²SCAN+rVV10, in a triple-zeta basis, in PySCF, 3 runs (23 to 25 atoms): 233 to 377 s each on 16 vCPUs (AMD EPYC, Intel Xeon).", "single points of a molecule or a capped cluster in HSE06-D3(BJ), ωB97M-V, r²SCAN+rVV10, in a triple-zeta basis, in PySCF (2 atoms): 13 s on 8 vCPUs (AMD EPYC).", "search for open lines to the bond with the learned potential PET-MAD and D3(BJ) (86 atoms): 394 s on 16 vCPUs (AMD EPYC).", "search for an intact product with the learned potential PET-MAD and D3(BJ) (86 atoms): 296 s on 16 vCPUs (AMD EPYC)."]}